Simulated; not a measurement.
{"formula": "CdGa2TeO6", "space_group": "C2/c", "property": "orbital make-up of the electronic states", "method": {"name": "r²SCAN, with Löwdin's projections of the states", "program": "our DFT code", "known_error": "In our tests on 61 crystals, our DFT code and VASP agreed within 0.05 eV on a centre and 1 point on a share nine times in ten, but another choice of orbitals often changes a share by 10 to 60% of itself, and typically moves a centre by 0.1 eV, or by 0.3 for an early metal's d and 0.7 for a metal's p."}, "notes": ["Our DFT code projects the states on free atoms' orbitals, made orthogonal by Löwdin's method, and our own script averages over energy, so counts and shares are approximate.", "A shell's centre is the mean energy of the middle 80% of its filled states, over all its element's atoms, and its marks are the means around their 10% and 90% points. Its count includes its share of the bonds, so a formally empty shell has one too.", "What a shell has below the lowest energy that is counted, as in the 2s bands of N, O and F, is left out, so its count can be short.", "In our tests against measurement (in arXiv:1505.05245 and arXiv:2007.11150), r²SCAN put the d states of Zn and Cd 1.6 to 3.2 eV too high.", "Energies are from the valence-band top, and states are counted down to −12 eV, or −17 for Cd 4d, Ga 4s and Te 5s. A shell may have gaps between its marks, so its centre is a mean and needn't be a level. Weight in a distant band can pull a mark far out, and the centre too.", "The shares of the highest filled and the lowest empty state are means over any states that are degenerate with them. Those within 0.3 eV can differ, since a flatter band nearby can outweigh that state.", "The rest of the states lies in shells that aren't named, such as most elements' outer s, or in no orbital, as between the atoms. Most metals' empty p shells aren't projected on, so their neighbours' counts and shares take in part of that weight.", "These states are calculated without spin–orbit coupling, which would split Te 5p.", "The remaining notes are on the crystal's structure and ground state.", "The gap in r²SCAN is typically 20 to 30% too narrow, by our tests."], "structure": {"cell": {"a": 10.361, "b": 9.08, "c": 5.76, "beta": 104.47}, "sites": [["Cd", "4e", 0, 0.0937, 0.25], ["Ga", "8f", 0.2068, 0.4074, 0.2499], ["Te", "4e", 0, 0.7175, 0.25], ["O", "8f", 0.1046, 0.122, 0.6578], ["O", "8f", 0.1192, 0.2461, 0.0906], ["O", "8f", 0.1687, 0.4382, 0.5387]], "relaxed_in": "r²SCAN", "starting_structure": "a calculated one from the Alexandria database"}, "values": {"filled_shells": {"Cd 4d": {"electrons_per_atom": 9.9, "centre_eV": -6.8, "lower_mark_eV": -7.3, "upper_mark_eV": -4.7}, "Ga 4s": {"electrons_per_atom": 0.5, "centre_eV": -5.84, "lower_mark_eV": -8.2, "upper_mark_eV": -3.6}, "Ga 4p": {"electrons_per_atom": 0.8, "centre_eV": -3.66, "lower_mark_eV": -6.1, "upper_mark_eV": -1.6}, "Te 5s": {"electrons_per_atom": 1.5, "centre_eV": -8.41, "lower_mark_eV": -10.8, "upper_mark_eV": -0.3}, "Te 5p": {"electrons_per_atom": 1.8, "centre_eV": -4.58, "lower_mark_eV": -6.7, "upper_mark_eV": -1.2}, "O 2p": {"electrons_per_atom": 5.0, "centre_eV": -2.75, "lower_mark_eV": -6.1, "upper_mark_eV": -0.8}}, "shares_within_0.3_eV_of_the_valence_band_top_percent": {"O 2p": 74, "Te 5s": 12, "Te 5p": 8, "Ga 4p": 1, "Cd 4d": 1, "the rest": 3}, "shares_within_0.3_eV_of_the_conduction_band_bottom_percent": {"Te 5p": 41, "O 2p": 19, "Ga 4s": 15, "Ga 4p": 4, "the rest": 21}, "shares_of_the_highest_filled_state_percent": {"O 2p": 75, "Te 5s": 12, "Te 5p": 8, "Cd 4d": 1, "Ga 4p": 1, "the rest": 4}, "shares_of_the_lowest_empty_state_percent": {"Te 5p": 47, "O 2p": 16, "Ga 4s": 16, "Ga 4p": 3, "the rest": 18}}, "ground_state": {"method": "r²SCAN", "program": "our DFT code", "energy_above_hull_meV_per_atom": 60, "magnetic_order": "none"}, "run_times": {"this_property": ["Our DFT code, r²SCAN single point with density of states (20 atoms, 80 k-points, 810-point k-mesh for the density of states): 41 s on 16 vCPUs (Intel Xeon)."]}}